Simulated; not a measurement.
{"formula": "LaPdSb", "space_group": "F-43m", "property": "refractive index and optical absorption", "method": {"name": "r²SCAN+rVV10 by independent particles, moved to HSE06's gap, without excitons, local fields, phonons or spin–orbit coupling", "program": "dft", "known_error": "In our tests on 54 crystals with direct gaps over 1.2 eV, it missed the refractive index measured below the gap by 3% on average, while Abbe numbers were about a quarter too high, and absorption near the edge was often only half the measured."}, "notes": ["r²SCAN+rVV10 misplaces the f levels of La, so the transitions from or to them are unreliable.", "The onsets share the error of HSE06's gap. In our tests on nine compounds of Pd, Pt or Ir without moments, none an oxide, fluoride or chloride, HSE06 missed the measured gap by 0.3 eV on average, either way.", "The remaining notes are on the crystal's structure and ground state.", "Without spin–orbit coupling, a narrow gap in r²SCAN+rVV10 of a compound of Sb, Te, Hg or Tl can be too wide as well as too narrow."], "caution": "Some of these results are doubtful; see the notes after them.", "structure": {"cell": {"a": 6.798}, "sites": [["La", "4a", 0, 0, 0], ["Pd", "4c", 0.25, 0.25, 0.25], ["Sb", "4b", 0.5, 0.5, 0.5]], "relaxed_in": "r²SCAN+rVV10", "starting_structure": "a calculated one from the Alexandria database"}, "values": {"refractive_index_at_long_wavelengths": 3.9, "electronic_permittivity": 15.2, "refractive_index_at_589_nm": 4.09, "abbe_number": null, "onset_of_direct_absorption_at_1_per_μm_eV": 1.35, "onset_above_band_gap_eV": 0.74, "onset_of_direct_absorption_at_10_per_μm_eV": 1.55, "direct_absorption_at_589_nm_per_μm": 48, "efficiency_of_an_ideal_solar_cell_0.5_μm_thick_by_direct_absorption_percent": 10.1}, "ground_state": {"method": "r²SCAN+rVV10", "program": "dft", "energy_above_hull_meV_per_atom": 32, "magnetic_order": "none"}, "notes_on_the_results": {"notes": ["Every transition is moved up by 0.28 eV, which makes the least direct gap 1.35 eV, as in HSE06. The band gap in HSE06 is 0.60 eV, and without phonons nothing is absorbed between the two.", "The transition across r²SCAN+rVV10's least direct gap, at Γ, is allowed: its Kane energy 2|p|²/m is 4.12 eV, as a mean over polarisations. Several states lie at each end, and the Kane energy is summed over those at one end.", "Up to 8 eV, the mean ε₂, smoothed by 0.1 eV, has peaks of 20 at 1.9 eV, 14 at 4.0 eV and 15 at 5.0 eV.", "Light of 589 nm lies above the direct gap, so the index there is the real part of a complex one, which we haven't tested and which can change fast with the wavelength. The index doesn't rise from 656 nm to 486, where it is 4.67 and 3.35, so it has no Abbe number.", "Sunlight (AM1.5G) offers 62.2 mA/cm² above the band gap of 0.60 eV, of which a film 500 nm thick on a mirror, with no reflection at its front, absorbs 34.7 by direct transitions. With only the radiative loss of a perfect absorber with that gap, a film's efficiency would be 10.1%. With so indirect a gap a real film also absorbs with a phonon's help, as silicon does, and could be far more efficient.", "Spin–orbit coupling, which is left out, narrows the least direct gap by 0.23 eV, and may move the onsets by as much. A solar cell's efficiency could be far from this one.", "The remaining notes are on the crystal's structure and ground state.", "The crystal lies 32 meV per atom above another structure of this formula, one from the Materials Project in space group P6_3/mmc."]}, "run_times": {"this_property": ["HSE06 single point with band energies (3 atoms, 6×6×6 k-mesh, bands at 2 k-points): 12 s on 16 vCPUs (AMD EPYC).", "r²SCAN+rVV10 single point with independent-particle optics (3 atoms, 432 k-points, 54 bands, k·p interpolation between the k-points): 21 s on 4 vCPUs (AMD EPYC).", "r²SCAN+rVV10 single point with independent-particle optics (3 atoms, 432 k-points, 1 k-point for the optics, 23 empty bands): 10 s on 4 vCPUs (AMD EPYC).", "Together these used 5.3 vCPU-minutes."]}}